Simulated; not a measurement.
{"formula": "Ti2TaSi2", "space_group": "P4/mbm", "property": "Bader charges", "method": {"name": "r²SCAN, with Bader's analysis of the density", "program": "our DFT code", "known_error": "In our tests on over 100 crystals, our DFT code's and VASP's mean charges of an element differed by 0.01 e in the median, and by about 0.3 e at most, in perchlorates, where our DFT code's match a calculation with all the electrons."}, "notes": ["A Bader charge is not an oxidation state: in a salt it's usually smaller, and in an alloy it also counts how the atoms share the space.", "Our own script averages the atoms' charges, and gives any maximum of the density on a bond between two like atoms of a non-metal or metalloid to those atoms.", "Electrons between the atoms, as in an electride, count as an atom's unless the density has a maximum there.", "The values leave out spin–orbit coupling."], "structure": {"cell": {"a": 6.684, "c": 3.403}, "sites": [["Ti", "4g", 0.1727, 0.6727, 0], ["Ta", "2b", 0, 0, 0.5], ["Si", "4h", 0.3739, 0.8739, 0.5]], "relaxed_in": "r²SCAN", "starting_structure": "a calculated one from the Open Quantum Materials Database"}, "values": {"mean_charges_e": {"Ti": 1.25, "Ta": 0.32, "Si": -1.41}, "mean_basin_volumes_Å3": {"Ti": 10.3, "Ta": 18.5, "Si": 18.5}}, "ground_state": {"method": "r²SCAN", "program": "our DFT code", "energy_above_hull_meV_per_atom": 0, "magnetic_order": "none"}, "run_times": {"this_property": ["Our DFT code, r²SCAN single point with Bader charges (10 atoms, 576 k-points): 31 s on 4 vCPUs (AMD EPYC)."]}}